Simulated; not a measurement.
{"formula": "LaCrO3", "space_group": "Pm-3m", "property": "magnetic ordering temperature, exchange couplings and magnons", "method": {"name": "r²SCAN linear response, with a classical Monte Carlo", "program": "The DFT code and UppASD 6.0.2"}, "notes": ["The spins are turned slightly, with all the electrons free to relax, and the energy is mapped on E = −Σ J e·e over pairs of unit vectors, so a positive J favours parallel spins.", "The magnons are from linear spin-wave theory without anisotropy.", "The response leaves out the U with which the crystal was relaxed.", "The Curie–Weiss temperature is much rougher than an ordering temperature, and can have the wrong sign where couplings compete.", "A coupling's neighbours are the number of such pairs that an atom of its first site has, on average.", "With the same couplings, quantum spins S would have mean-field and Curie–Weiss temperatures (S + 1)/S times as large as these classical ones.", "The remaining notes are on the crystal's structure and ground state.", "A real form can lie above another if it is made at high pressure or temperature. DFT can also misrank two forms, as r²SCAN puts rutile above anatase, and hcp Co above bcc.", "In our tests on oxides, the gap in r²SCAN with a U missed measured ones by 0.5 eV on average, and was about as often too wide as too narrow.", "r²SCAN+U can choose the wrong magnetic order, or give one to a crystal that really has none."], "structure": {"cell": {"a": 3.875}, "sites": [["La", "1a", 0, 0, 0], ["Cr", "1b", 0.5, 0.5, 0.5], ["O", "3c", 0, 0.5, 0.5]], "relaxed_in": "r²SCAN+U (U = 1 eV on Cr)", "starting_structure": "a calculated one from the Materials Project"}, "values": {"neel_temperature_K": 348, "mean_field_temperature_K": 493, "curie_weiss_temperature_K": -560, "model_keeps_the_order": true, "magnon_bandwidth_meV": 87, "fastest_magnon_speed_km_per_s": 30, "mean_spins_with_what_they_induce_μB": {"Cr": 2.92}, "chief_couplings": [{"pair": "Cr–Cr", "distance_Å": 3.87, "neighbours": 6, "spins": "opposed", "J_meV": -22.6}, {"pair": "Cr–Cr", "distance_Å": 5.48, "neighbours": 12, "spins": "parallel", "J_meV": -0.7}, {"pair": "Cr–Cr", "distance_Å": 6.71, "neighbours": 8, "spins": "opposed", "J_meV": -0.08}]}, "measured": ["Measured on LaCrO3 (Pnma): Curie-Weiss temperature -600 K (very approximate, Curie-Weiss law poorly obeyed).", "Measured on LaCrO3 (Pnma): Curie-Weiss temperature -600 K.", "Measured on LaCrO3 (Pnma): Néel temperature 295 K.", "Measured on LaCrO3 (Pnma): Néel temperature 282 K.", "Measured on LaCrO3 (Pnma): Néel temperature 290 K (roughly, from the magnetisation, on a polycrystal)."], "ground_state": {"method": "r²SCAN+U", "program": "dft", "energy_above_hull_meV_per_atom": 40, "magnetic_order": "antiferromagnetic"}, "notes_on_the_results": {"notes": ["In this calculation it is an insulator.", "All of one atom's couplings add up to: Cr +127 meV. In such a sum each counts as positive where it favours this order. The model fades them out between 7 and 14 Å, and each sum is of the faded ones, though the chief couplings are given whole. In the model, parallel spins lie 136 meV per spin above this order, with the structure held.", "In the model this order is stable against every small turn, so no spiral, canting or other order lies lower.", "The response is on a k-mesh of 216 points, with a smearing of 0.05 eV.", "For Cr, Mn, Fe and Ni, r²SCAN's couplings are usually too strong (judging by Alaei et al., arXiv:2504.15764). Classical spins order too low, which partly hides that in the temperature.", "The remaining notes are on the crystal's structure and ground state.", "The crystal lies 40 meV per atom above another structure of this formula, a measured one (COD 2104121) in space group Pnma."]}, "run_times": {"this_property": ["r²SCAN single point (10 atoms, 5×5×5 k-mesh, spin-polarised, light settings): 8 s on 4 vCPUs (AMD EPYC).", "r²SCAN single point with exchange couplings (10 atoms, 6×6×6 k-mesh, spin-polarised): 2.2 min on 4 vCPUs (Intel Xeon).", "UppASD, classical Heisenberg Monte Carlo temperature scan with the model's ground state and spin waves (2 spins and 202 couplings per cell, supercells of some thousands of spins): 1.9 min on 2 vCPUs (AMD EPYC).", "Together these used 13 vCPU-minutes."]}}